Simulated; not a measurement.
{"formula": "Ba5Nb4O15", "space_group": "P-3m1", "property": "Seebeck coefficient against doping and temperature", "of": {"carriers": "holes"}, "method": {"name": "Boltzmann equation at a constant relaxation time, on HSE06's bands with spin–orbit coupling, as our own script fitted them to its levels and r²SCAN's", "program": "The DFT code and BoltzTraP2 26.3.1", "known_error": "In our only tests with gaps over 1 eV in r²SCAN, on three oxides and TiCoSb, whose gaps reach 2.2 eV, it fell short of all 14 measured coefficients, typically by a third. Our checks add no k-points between the lines that a note describes, so a value can occasionally be off by several times what they show, above all where many bands cross near an edge, as in a supercell."}, "notes": ["Each mass is that of one parabolic band with as many holes and the same conductivity or Seebeck coefficient.", "The values without an axis are for grains of all orientations side by side.", "While one sign of carrier conducts, the coefficient depends on how the relaxation time changes with energy, and not on its length. The second set of values has scattering in proportion to the density of states, which in doped crystals missed measurements by more, nearly always falling short, and sometimes had the wrong sign.", "Doping only moves the Fermi level in the static crystal's bands, which is crude at 10²¹ per cm³. Phonon drag and polarons are left out, and whether the crystal can be so doped or so heated isn't calculated.", "The remaining notes are on the crystal's structure and ground state.", "In a wide-gap oxide of Ti, V, Nb, Ta, Mo or W, the gap in r²SCAN is typically 0 to 15% below the measured edge of absorption, by our tests."], "caution": "Some of these results are doubtful; see the notes after them.", "structure": {"cell": {"a": 5.812, "c": 11.82}, "sites": [["Ba", "1a", 0, 0, 0], ["Ba", "2d", "1/3", "2/3", 0.2084], ["Ba", "2d", "1/3", "2/3", 0.5708], ["Nb", "2c", 0, 0, 0.3169], ["Nb", "2d", "1/3", "2/3", 0.8949], ["O", "3e", 0.5, 0, 0], ["O", "6i", 0.1634, 0.8366, 0.387], ["O", "6i", 0.1697, 0.8303, 0.8082]], "relaxed_in": "r²SCAN", "starting_structure": "a measured one from the Crystallography Open Database"}, "values": {"net_doping_per_cm3": [1e+18, 1e+19, 1e+20, 1e+21], "seebeck_coefficient_microvolt_per_K": {"300 K": [752, 554, 356, 164], "600 K": [810, 611, 413, 214], "900 K": [837, 638, 440, 241]}, "seebeck_coefficient_with_scattering_by_density_of_states_microvolt_per_K": {"300 K": [666, 469, 280, 132], "600 K": [784, 586, 389, 203], "900 K": [822, 624, 426, 229]}, "seebeck_coefficient_by_axis_microvolt_per_K": {"a": {"300 K": [757, 558, 361, 168], "600 K": [812, 614, 415, 216], "900 K": [837, 639, 440, 240]}, "c": {"300 K": [707, 509, 311, 110], "600 K": [769, 571, 373, 178], "900 K": [831, 633, 435, 245]}}, "conductivity_over_relaxation_time_1e18_per_ohm_m_s": {"300 K": [0.0058, 0.058, 0.58, 5.7], "600 K": [0.0051, 0.051, 0.51, 5.0], "900 K": [0.0045, 0.045, 0.45, 4.4]}, "conductivity_over_relaxation_time_by_axis_1e18_per_ohm_m_s": {"a": {"300 K": [0.0079, 0.079, 0.79, 7.8], "600 K": [0.0072, 0.072, 0.72, 7.0], "900 K": [0.0064, 0.064, 0.64, 6.2]}, "c": {"300 K": [0.0017, 0.017, 0.16, 1.3], "600 K": [0.001, 0.01, 0.099, 0.85], "900 K": [0.00079, 0.0079, 0.078, 0.72]}}, "fermi_level_below_the_valence_band_top_eV": {"300 K": [-0.15, -0.09, -0.03, 0.04], "600 K": [-0.37, -0.25, -0.13, 0.0], "900 K": [-0.6, -0.42, -0.24, -0.05]}, "conductivity_mass_in_electron_masses": {"300 K": [4.8, 4.8, 4.9, 5.0], "600 K": [5.5, 5.5, 5.5, 5.7], "900 K": [6.2, 6.2, 6.3, 6.5]}, "seebeck_mass_in_electron_masses": {"300 K": [7.4, 7.4, 7.4, 6.9], "600 K": [5.8, 5.8, 5.7, 5.4], "900 K": [4.8, 4.8, 4.7, 4.5]}, "highest_power_factor_over_relaxation_time_1e10_W_per_m_K2_s": {"300 K": 15, "600 K": 23, "900 K": 25}, "doping_at_that_power_factor_per_cm3": {"300 K": 9e+20, "600 K": 1e+21, "900 K": 1e+21}, "seebeck_coefficient_at_that_power_factor_microvolt_per_K": {"300 K": 170, "600 K": 214, "900 K": 241}, "gap_of_these_bands_eV": 4.13}, "ground_state": {"method": "r²SCAN", "program": "dft", "energy_above_hull_meV_per_atom": 0, "magnetic_order": "none"}, "notes_on_the_results": {"notes": ["The bands are r²SCAN's, corrected by a fit to HSE06's own levels at 36 k-points. Near the edges the fit misses a point that is left out of it by about 5 meV, on average.", "The bands have a gap of 4.13 eV, against a gap of 3.19 eV in r²SCAN with spin–orbit coupling.", "Within 0.3 eV of their top, the valence bands have maxima at A (one valley, shared by 2 bands), at A (one valley, 0.04 eV lower), at Γ (one valley, 0.15 eV lower) and at K (2 valleys, 0.25 eV lower). Valleys with a barrier of under 15 meV between them count as one. Where two bands cross, the interpolation can make the crossing look like a valley.", "The sums count the calculated bands' states within 1.2 eV of the band edges, with BoltzTraP2's limit on the Fermi function's argument (fd._FD_XMAX) set to 60. For the second set, our script finds the mean squared velocity at each energy in bins of 0.005 meV, on up to eight randomly shifted k-meshes.", "BoltzTraP2 interpolated the bands from 116 k-points that symmetry leaves distinct, and misses further points near the edges by about 3 meV. The crystal's lattice planes lie up to 11.8 Å apart, so each k-point near a band edge was put on a line of 16 across the zone, at right angles to those planes. As a check, the sums were repeated with lines of half as many, and with a Fourier series that is smoother from one line to the next, each time with other random shifts. That changes the given tables of Seebeck coefficients and conductivities by 5% or less, with a coefficient's size taken as at least 86 μV/K and at most 500.", "The highest power factor is sought among the dopings of 10¹⁷ to 10²¹ per cm³ that give the coefficient the carriers' own sign, and leave the Fermi level within 0.5 eV of the gap. At 600 and 900 K it is still rising at one of those limits."]}, "run_times": {"this_property": ["r²SCAN+SOC single point with band energies, 5 runs (24 atoms, 36 k-points): from 13 s (bands at 6 k-points) to 89 s (bands at 42 k-points) on 16 vCPUs, summing to 4.1 min.", "Gaussian-process model of a hybrid's correction to the bands, 3 runs: 1 to 2 s each on 4 vCPUs (AMD EPYC), summing to 5 s.", "HSE06+SOC single point with band energies, 5 runs (24 atoms, 18 k-points, bands at 6 k-points, light settings): 76 s to 2.1 min each on 32 vCPUs (AMD EPYC), summing to 8.7 min.", "BoltzTraP2, band interpolation and Boltzmann transport, 3 runs (24 atoms, 21 bands): from 16 s (60 irreducible k-points) to 21 s (116 irreducible k-points) on 4 vCPUs (AMD EPYC), summing to 53 s.", "BoltzTraP2, band interpolation and search for valleys (24 atoms, 21 bands, 38 irreducible k-points): 3 s on 4 vCPUs (AMD EPYC).", "Together these used 5.8 vCPU-hours."]}}